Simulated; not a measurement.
{"formula": "CaPdZnGa", "space_group": "R3m", "property": "plasma frequency and Fermi velocity", "method": {"name": "r²SCAN", "program": "The DFT code and BoltzTraP2 26.3.1", "known_error": "In our tests on 28 metals, its plasma frequencies missed the measured ones by 13% in the median and were mostly too high, most of all in the magnets Fe and FeSn, at 1.7 and 2.6 times the measured."}, "notes": ["BoltzTraP2 interpolated the bands from 264 irreducible k-points. The sums over the Fermi surface are at 300 K, without spin–orbit coupling. The plasma frequency is Drude's, unscreened. All electrons are taken to have one mean free path λ, which isn't calculated. Correlations that make electrons heavier are left out."], "structure": {"cell": {"a": 4.354, "c": 15.138}, "sites": [["Ca", "3a", 0, 0, 0], ["Pd", "3a", 0, 0, 0.1919], ["Zn", "3a", 0, 0, 0.8025], ["Ga", "3a", 0, 0, 0.5317]], "relaxed_in": "r²SCAN", "starting_structure": "a calculated one from the Alexandria database"}, "values": {"plasma_frequency_eV": 5.56, "rms_fermi_velocity_1e5_m_per_s": 6.83, "resistivity_times_mean_free_path_1e-16_ohm_m2": 12.6, "lowest_plasma_frequency_eV": 2.99, "highest_plasma_frequency_eV": 6.47, "resistivity_times_mean_free_path_along_best_axis_1e-16_ohm_m2": 9.96, "resistivity_times_mean_free_path_along_worst_axis_1e-16_ohm_m2": 27.4}, "ground_state": {"method": "r²SCAN", "program": "dft", "energy_above_hull_meV_per_atom": 77, "magnetic_order": "none"}, "notes_on_the_results": {"notes": ["The plasma frequency is 6.47 eV in the ab plane and 2.99 along c, with a root mean square of 5.56. On their own k-mesh, these sums have 0.52 states per eV and atom at the Fermi level.", "The resistivity times λ is 9.96 × 10⁻¹⁶ Ω m² in the ab plane and 27.4 along c, with a harmonic mean of 12.6."]}, "run_times": {"this_property": ["r²SCAN single point with band energies, 3 runs (4 atoms, 675 k-points): from 13 s (bands at 101 k-points) to 25 s (bands at 320 k-points) on 4 vCPUs (AMD EPYC), summing to 52 s.", "BoltzTraP2, band interpolation and Boltzmann transport, 2 runs (4 atoms, 3 bands): 8 s (101 irreducible k-points) and 8 s (264 irreducible k-points) on 4 vCPUs (Intel Xeon).", "Together these used 4.5 vCPU-minutes."]}}